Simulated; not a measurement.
{"formula": "Na2BaPbCl6", "space_group": "R3", "property": "band gap", "method": {"name": "HSE06, without phonons or spin–orbit coupling, but for the values that name the coupling", "program": "dft", "known_error": "In our tests on ten halides of Tl or Pb, HSE06 without spin–orbit coupling missed the measured gap by 0.3 eV on average, either way."}, "notes": ["HSE06's band edges were sought on its k-mesh, at points where the ground state's bands lie at or near their edges, and where its own levels pointed to a narrower gap. So a place that symmetry doesn't fix is usually taken from those bands, and is only rough.", "The change that spin–orbit coupling makes to the gap is from HSE06 made self-consistent with it.", "In our tests on five halides of Tl or Pb, HSE06's gap with the coupling was 0.4 to 1.0 eV narrower than the measured one.", "Coordinates of k are in the reciprocal axes of the conventional cell."], "structure": {"cell": {"a": 7.298, "c": 18.376}, "sites": [["Na", "3a", 0, 0, 0], ["Na", "3a", 0, 0, 0.494], ["Ba", "3a", 0, 0, 0.2146], ["Pb", "3a", 0, 0, 0.7033], ["Cl", "9b", 0.0338, 0.3159, 0.0925], ["Cl", "9b", 0.0232, 0.6128, 0.2617]], "relaxed_in": "r²SCAN+rVV10", "starting_structure": "a calculated one from the Alexandria database"}, "values": {"band_gap_eV": 5.19, "gap_type": "indirect, but nearly direct", "valence_top_at": "near k = (0.17, 0.11, 0.06)", "conduction_bottom_at": "zone-boundary point k = (0, 0, 1.5)", "least_direct_gap_eV": 5.22, "least_direct_gap_at": "zone-boundary point k = (0, 0, 1.5)", "band_gap_with_spin_orbit_eV": 4.59, "least_direct_gap_with_spin_orbit_eV": 4.61}, "ground_state": {"method": "r²SCAN+rVV10", "program": "dft", "energy_above_hull_meV_per_atom": 64, "band_gap_eV": 4.52, "band_gap_with_spin_orbit_eV": 3.93, "magnetic_order": "none"}, "run_times": {"this_property": ["HSE06 single point with band energies, 2 runs (10 atoms, bands at 4 k-points): 33 s (25 k-points) and 34 s (16 k-points) on 16 vCPUs (Intel Xeon).", "HSE06+SOC single point with band energies (10 atoms, 16 k-points, bands at 4 k-points): 5.3 min on 16 vCPUs (Intel Xeon).", "Together these used 1.7 vCPU-hours."]}}